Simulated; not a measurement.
{"reaction": "Mo(NMe2)4 → Mo(NMe2)3 + NMe2", "what": "Loss of NMe2 from tetrakis(dimethylamido)molybdenum as a radical, in the gas", "ligands": {"NMe2": "dimethylamido"}, "about": "Each species is calculated as one uncharged molecule in vacuum, in its lowest form found, whatever its form in a real solid, liquid or vapour. Molecules are chosen to fill series, and some have never been made.", "series": ["Loss of NMe2 from M(NMe2)4 as a radical, in the gas", "Loss of X from MoX4 as a radical, in the gas", "Loss of NMe2 from Mo(NMe2)ₙ as a radical, in the gas"], "method": {"program": "The DFT code, in Gaussian basis sets, with all electrons and scalar relativity (X2C).", "structures": "Shapes, conformers and spins were searched with the learned potential OrbMol-v2. The lowest few of each spin were then relaxed in PBE0-D3(BJ), which also gave the harmonic vibrations. That used x2c-TZVPPall on C and H, and the energies' basis on other atoms.", "energies": "Single points on those structures, each with a search for lower electronic states, in x2c-TZVPPall (quadruple zeta from K on) with added diffuse functions, and with no counterpoise correction. Open shells are unrestricted, and so is a singlet where that lowers it. Each species has the spin that is lowest in ωB97M-V, which is the main method. ωB97M(2) is a double hybrid. Its second-order term can fail badly for a partly filled d shell, above all in the first row.", "CCSD(T)": "On restricted Hartree–Fock orbitals, in x2c-TZVPPall, plus MP2's change on going to x2c-QZVPPall with added diffuse functions. Hf to Hg instead have cc-pwCVTZ-PP and cc-pwCVQZ-PP, with core potentials. The valence is correlated, with any shells just under it, and the rest is frozen. It isn't extrapolated to a complete basis.", "thermal_terms": "An ideal gas at 1 bar, of rigid rotors with PBE0-D3(BJ)'s unscaled harmonic vibrations. The entropy of modes under about 100 cm⁻¹ is damped by Grimme's formula. Only one conformer counts, so entropies and free energies of floppy molecules are rough. All the methods share these terms, and the spin–orbit shift.", "charges_and_bond_orders": "Intrinsic charges and spin populations come from the DFT code's own form of intrinsic atomic orbitals, and bond orders are Wiberg–Mayer indices in similar orbitals.", "spin_orbit_coupling": "Its shift is that of self-consistent two-component PBE0, in a triple-zeta basis with spin–orbit core potentials on heavy atoms. A light degenerate radical has its first-order lowering instead, and a free F, Cl or Br atom has its hydride's shift plus that lowering (an atom's from the DFT code's built-in PBE atom)."}, "check_against_measurements": "This reaction counts as unchecked, as the check had too few cases like it. On 30 measured transition metals' bond enthalpies (nearly all to F, Cl or methyl, and none of them to Zr or Hf), ωB97M-V is off by a mean of 18 kJ/mol (4.8%), and passes the marks that were set beforehand.", "check_of_the_search": "Of 139 random reactions that were searched again, with 2.5 times the effort and other random starts, 0 of 263 species and 2 of 32 saddles came out over 4 kJ/mol lower. The largest fall in a barrier was 41 kJ/mol (13%). The reaction enthalpies moved by a mean of 0.1 kJ/mol (0.04%). That leaves out 1 whose repeat hadn't ended.", "products_less_reactants": {"enthalpy_at_298_K_kJ_per_mol": {"ωB97M-V": 292.1, "PBE0-D3(BJ)": 272.7, "r²SCAN-D4": 268.5, "ωB97M(2)": 315.8, "CCSD(T)": 302.1}, "agreement": "The 5 values agree on its sign. They span 47 kJ/mol, or 16% of ωB97M-V's.", "its_parts_kJ_per_mol": {"ωB97M-V electronic energy": 304.0, "spin–orbit shift": 0.0, "PBE0-D3(BJ) zero-point energy": -15.8, "heating to 298 K": 3.8}, "PBE0-D3(BJ)_entropy_at_298_K_J_per_mol_K": 219, "ωB97M-V_Gibbs_energy_at_1_bar_kJ_per_mol": {"298 K": 227, "500 K": 183, "700 K": 140}, "D3(BJ)_dispersion's_part_of_PBE0's_value_kJ_per_mol": 30.2}, "the_broken_bond_in_PBE0-D3(BJ)": {"ligand": "NMe2", "distances_Å": {"Mo–N": 1.934}, "bond_order": 0.99, "relaxed_force_constant_N_per_m": 339, "ligand's_intrinsic_charge_e": -0.28, "ligand's_Bader_charge_e": -0.47, "electronic_energy_to_part_the_unrelaxed_fragments_kJ_per_mol": 368, "their_relaxation_afterwards_kJ_per_mol": {"the rest": -82, "the ligand": -1}}, "ceilings_on_the_rate": {"method": "A rough ceiling, as no path was searched: the equilibrium constant, times the rate at which the two products would rejoin if every collision of hard spheres 5 Å across did so, and at most kT/h. A barrier to rejoining, a change of spin or the need to line up makes the real rate lower, perhaps by powers of ten. It's the forward rate alone, in the high-pressure limit, so a small molecule at a reactor's pressure can be far slower, and a surface far faster. The rates aren't checked against measurements, and an error of 10 kJ/mol changes one 8-fold at 300 °C. The methods share their entropies, whose error can be tenfold too, and isn't in the spread.", "200 °C": {"log10_of_the_rate_per_s": {"ωB97M-V": -11.0, "PBE0-D3(BJ)": -8.9, "r²SCAN-D4": -8.4, "ωB97M(2)": -13.7, "CCSD(T)": -12.1}, "spread_across_methods_in_powers_of_ten": 5.2, "in_ωB97M-V": {"set_by": "the products' parting", "ΔH_kJ_per_mol": 291, "log10_of_the_prefactor_of_exp(−ΔH/RT)_per_s": 21.0}}, "300 °C": {"log10_of_the_rate_per_s": {"ωB97M-V": -5.5, "PBE0-D3(BJ)": -3.7, "r²SCAN-D4": -3.3, "ωB97M(2)": -7.7, "CCSD(T)": -6.4}, "spread_across_methods_in_powers_of_ten": 4.3, "in_ωB97M-V": {"set_by": "the products' parting", "ΔH_kJ_per_mol": 290, "log10_of_the_prefactor_of_exp(−ΔH/RT)_per_s": 20.9}}, "400 °C": {"log10_of_the_rate_per_s": {"ωB97M-V": -1.6, "PBE0-D3(BJ)": -0.1, "r²SCAN-D4": 0.2, "ωB97M(2)": -3.5, "CCSD(T)": -2.4}, "spread_across_methods_in_powers_of_ten": 3.7, "in_ωB97M-V": {"set_by": "the products' parting", "ΔH_kJ_per_mol": 288, "log10_of_the_prefactor_of_exp(−ΔH/RT)_per_s": 20.8}}}, "species": [{"species": "Mo(NMe2)4", "name": "tetrakis(dimethylamido)molybdenum", "formula": "C8H24MoN4", "spin": "singlet", "spins_tried": ["singlet", "triplet"], "starts_relaxed": {"by the learned potential": 66, "by DFT, until clearly higher": 3}, "in_PBE0-D3(BJ)": {"bonds_to_the_centre": [{"ligand": "NMe2", "count": 4, "distances_Å": {"Mo–N": 1.934}, "bond_order": 0.99, "relaxed_force_constant_N_per_m": 339, "ligand's_intrinsic_charge_e": -0.28}], "angles_degrees": {"N–Mo–N": [109, 110]}, "centre's_charge_e": {"intrinsic": 1.11, "Bader": 1.9}, "dipole_moment_D": 0.0, "highest_filled_level_eV": -3.98, "orbital_gap_eV": 3.64, "zero_point_energy_kJ_per_mol": 857.1, "entropy_at_298_K_J_per_mol_K": 585, "strongest_harmonic_infrared_bands_[cm⁻¹,km/mol]": [[973, 242], [984, 165], [2972, 979], [3010, 352], [3109, 153]], "atoms_Å": "Mo 0.000 0.000 0.000; C -0.675 2.126 1.977; N 0.197 1.696 0.908; C 1.407 2.483 0.855; H -1.002 3.164 1.826; H -0.179 2.082 2.957; H -1.565 1.496 2.016; H 2.061 2.119 0.060; H 1.965 2.449 1.802; H 1.183 3.540 0.649; C 0.157 -1.987 2.215; N 0.817 -1.376 1.085; C 2.239 -1.632 1.092; H -0.909 -1.752 2.205; H 0.575 -1.644 3.173; H 0.261 -3.081 2.190; H 2.447 -2.708 1.011; H 2.717 -1.133 0.247; H 2.718 -1.278 2.016; C 0.807 1.239 -2.587; N 0.858 0.075 -1.731; C 1.284 -1.101 -2.453; H 0.139 1.090 -3.448; H 0.452 2.106 -2.027; H 1.802 1.479 -2.986; H 0.631 -1.320 -3.311; H 1.284 -1.971 -1.794; H 2.303 -0.977 -2.846; C -2.850 0.606 -0.617; N -1.874 -0.397 -0.261; C -2.374 -1.734 -0.484; H -2.437 1.605 -0.468; H -3.752 0.518 0.005; H -3.170 0.519 -1.665; H -1.608 -2.472 -0.237; H -2.679 -1.893 -1.529; H -3.252 -1.938 0.144"}}, {"species": "Mo(NMe2)3", "name": "tris(dimethylamido)molybdenum", "formula": "C6H18MoN3", "spin": "quartet", "⟨S²⟩_in_ωB97M-V": 3.764, "spins_tried": ["doublet", "quartet"], "electronic_energies_of_other_low_spins_over_this_one_kJ_per_mol": {"doublet": {"ωB97M-V": 42.0, "PBE0-D3(BJ)": 59.8, "r²SCAN-D4": 50.6, "ωB97M(2)": 35.0}}, "starts_relaxed": {"by the learned potential": 74, "by DFT, until clearly higher": 2}, "in_PBE0-D3(BJ)": {"bonds_to_the_centre": [{"ligand": "NMe2", "count": 3, "distances_Å": {"Mo–N": 1.963}, "bond_order": 0.85, "relaxed_force_constant_N_per_m": 317, "ligand's_intrinsic_charge_e": -0.35}], "angles_degrees": {"N–Mo–N": [120]}, "centre's_charge_e": {"intrinsic": 1.06, "Bader": 1.58}, "centre's_intrinsic_spin_population": 3.07, "dipole_moment_D": 0.0, "highest_filled_level_eV": -5.38, "orbital_gap_eV": 4.23, "zero_point_energy_kJ_per_mol": 638.6, "entropy_at_298_K_J_per_mol_K": 525, "strongest_harmonic_infrared_bands_[cm⁻¹,km/mol]": [[558, 176], [983, 464], [2965, 823], [3002, 288], [3088, 159]], "atoms_Å": "Mo 0.000 0.000 0.000; C 2.295 -1.824 0.699; N 1.467 -1.260 -0.336; C 1.839 -1.726 -1.647; H 2.226 -2.921 0.722; H 1.994 -1.453 1.682; H 3.355 -1.565 0.558; H 1.196 -1.285 -2.412; H 2.878 -1.462 -1.893; H 1.751 -2.820 -1.729; C 0.648 2.634 1.310; N 0.361 1.927 0.089; C 0.370 2.796 -1.059; H 0.633 1.953 2.165; H -0.090 3.426 1.504; H 1.639 3.110 1.281; H 1.348 3.281 -1.194; H -0.382 3.595 -0.971; H 0.151 2.236 -1.972; C -2.787 -0.799 -0.819; N -1.829 -0.667 0.248; C -2.366 -1.082 1.518; H -3.120 -1.840 -0.940; H -3.684 -0.188 -0.638; H -2.356 -0.477 -1.770; H -1.620 -0.975 2.308; H -3.243 -0.483 1.804; H -2.682 -2.136 1.500"}}, {"species": "NMe2", "name": "dimethylaminyl radical", "formula": "C2H6N", "smiles": "C[N]C", "spin": "doublet", "⟨S²⟩_in_ωB97M-V": 0.754}], "run_times": ["search over shapes, conformers and spins, with the learned potential OrbMol-v2, 3 runs (9 to 37 atoms): 11 to 682 s each on 4 vCPUs (AMD EPYC).", "PBE0-D3(BJ) relaxations and vibrations, in the DFT code, 2 runs (28 to 37 atoms): 632 to 725 s each on 16 vCPUs (AMD EPYC).", "single points in four functionals, with PBE0's charges and bond orders, in the DFT code, 3 runs (28 to 37 atoms): 94 to 771 s each on 16 vCPUs (AMD EPYC).", "PBE0-D3(BJ) relaxations and vibrations, in the DFT code (9 atoms): 16 s on 4 vCPUs (AMD EPYC).", "single points in four functionals, with PBE0's charges and bond orders, in the DFT code (9 atoms): 31 s on 4 vCPUs (AMD EPYC).", "PBE0 single points without and with spin–orbit coupling, in the DFT code (37 atoms): 47 s on 16 vCPUs (AMD EPYC).", "CCSD(T) in a triple-zeta basis, and MP2 in a quadruple-zeta one, in the DFT code (37 atoms): 135 s on one H100.", "PBE0 single points without and with spin–orbit coupling, in the DFT code (28 atoms): 78 s on 8 vCPUs (AMD EPYC).", "CCSD(T) in a triple-zeta basis, and MP2 in a quadruple-zeta one, in the DFT code (28 atoms): 92 s on one H200.", "PBE0 single points without and with spin–orbit coupling, in the DFT code (9 atoms): 23 s on 4 vCPUs (AMD EPYC).", "CCSD(T) in a triple-zeta basis, and MP2 in a quadruple-zeta one, in the DFT code (9 atoms): 28 s on 8 vCPUs (AMD EPYC).", "PBE0-D3(BJ) single points of the two unrelaxed fragments, in the DFT code (28 atoms): 25 s on 8 vCPUs (AMD EPYC)."]}